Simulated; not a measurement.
{"formula": "Ba2SrF6", "space_group": "Immm", "property": "Seebeck coefficient against doping and temperature", "of": {"carriers": "holes"}, "method": {"name": "Boltzmann equation at a constant relaxation time, on HSE06's bands with spin–orbit coupling, as our own script fitted them to its levels and r²SCAN's", "program": "The DFT code and BoltzTraP2 26.3.1", "known_error": "In our only tests with gaps over 1 eV in r²SCAN, on three oxides and TiCoSb, whose gaps reach 2.2 eV, it fell short of all 14 measured coefficients, typically by a third."}, "notes": ["BoltzTraP2 interpolated the bands from 109 k-points that symmetry leaves distinct, and misses further points near the edges by about 2 meV.", "Each mass is that of one parabolic band with as many holes and the same conductivity or Seebeck coefficient.", "The values without an axis are for grains of all orientations side by side.", "While one sign of carrier conducts, the coefficient depends on how the relaxation time changes with energy, and not on its length. The second set of values has scattering in proportion to the density of states, which in doped crystals missed measurements by more, nearly always falling short, and sometimes had the wrong sign.", "Doping only moves the Fermi level in the static crystal's bands, which is crude at 10²¹ per cm³. Phonon drag and polarons are left out, and whether the crystal can be so doped or so heated isn't calculated.", "The remaining notes are on the crystal's structure and ground state.", "The gap of a halide in r²SCAN is typically 25 to 35% too narrow, by our tests."], "caution": "Some of these results are doubtful; see the notes after them.", "values": {"net_doping_per_cm3": [1e+18, 1e+19, 1e+20, 1e+21], "seebeck_coefficient_microvolt_per_K": {"300 K": [813, 615, 416, 219], "600 K": [873, 675, 477, 278], "900 K": [914, 716, 518, 320]}, "seebeck_coefficient_with_scattering_by_density_of_states_microvolt_per_K": {"300 K": [769, 571, 373, 180], "600 K": [851, 653, 455, 258], "900 K": [901, 703, 505, 308]}, "seebeck_coefficient_by_axis_microvolt_per_K": {"a": {"300 K": [813, 615, 416, 217], "600 K": [868, 670, 471, 272], "900 K": [907, 709, 511, 313]}, "b": {"300 K": [810, 612, 414, 217], "600 K": [868, 670, 472, 273], "900 K": [905, 707, 509, 310]}, "c": {"300 K": [831, 633, 435, 246], "600 K": [924, 726, 528, 332], "900 K": [968, 771, 573, 375]}}, "conductivity_over_relaxation_time_1e18_per_ohm_m_s": {"300 K": [0.0026, 0.026, 0.26, 2.4], "600 K": [0.0014, 0.014, 0.14, 1.4], "900 K": [0.00099, 0.0099, 0.099, 0.96]}, "conductivity_over_relaxation_time_by_axis_1e18_per_ohm_m_s": {"a": {"300 K": [0.0036, 0.036, 0.36, 3.4], "600 K": [0.0019, 0.019, 0.19, 1.8], "900 K": [0.0013, 0.013, 0.13, 1.2]}, "b": {"300 K": [0.0037, 0.037, 0.37, 3.4], "600 K": [0.002, 0.02, 0.2, 1.9], "900 K": [0.0013, 0.013, 0.13, 1.3]}, "c": {"300 K": [0.00055, 0.0055, 0.055, 0.51], "600 K": [0.0004, 0.004, 0.04, 0.39], "900 K": [0.00036, 0.0036, 0.036, 0.36]}}, "fermi_level_below_the_valence_band_top_eV": {"300 K": [-0.19, -0.14, -0.08, -0.01], "600 K": [-0.45, -0.33, -0.21, -0.09], "900 K": [-0.71, -0.53, -0.35, -0.17]}, "conductivity_mass_in_electron_masses": {"300 K": [11, 11, 11, 12], "600 K": [20, 20, 20, 21], "900 K": [28, 28, 29, 29]}, "seebeck_mass_in_electron_masses": {"300 K": [12, 12, 12, 11], "600 K": [9.5, 9.5, 9.5, 9.2], "900 K": [8.6, 8.7, 8.7, 8.5]}, "highest_power_factor_over_relaxation_time_1e10_W_per_m_K2_s": {"300 K": 12, "600 K": 10, "900 K": 9.8}, "doping_at_that_power_factor_per_cm3": {"300 K": 1e+21, "600 K": 1e+21, "900 K": 1e+21}, "seebeck_coefficient_at_that_power_factor_microvolt_per_K": {"300 K": 219, "600 K": 278, "900 K": 320}, "gap_of_these_bands_eV": 8.72}, "structure": {"cell": {"a": 4.285, "b": 6.078, "c": 12.823}, "sites": [["Ba", "4i", 0, 0, 0.3352], ["Sr", "2a", 0, 0, 0], ["F", "4h", 0, 0.2662, 0.5], ["F", "8l", 0, 0.2416, 0.1601]], "relaxed_in": "r²SCAN", "starting_structure": "a calculated one from the Alexandria database"}, "ground_state": {"method": "r²SCAN", "program": "dft", "energy_above_hull_meV_per_atom": 12, "magnetic_order": "none"}, "notes_on_the_results": {"notes": ["The holes are so heavy that they may hop rather than move in bands, which the calculation assumes.", "The bands are r²SCAN's, corrected by a fit to HSE06's own levels at 52 k-points. Near the edges the fit misses a point that is left out of it by about 2 meV, on average.", "The bands have a gap of 8.72 eV, against a gap of 7.36 eV in r²SCAN with spin–orbit coupling.", "Within 0.3 eV of their top, the valence bands have maxima at a point near k = (0.54, 0, 0) (2 valleys), at a point near k = (0.26, 0.5, 0.49) (2 valleys, 0.01 eV lower), at Γ (one valley, 0.04 eV lower), at a point near k = (0.29, 0.54, 0) (2 valleys, 0.07 eV lower) and further off at other points. Here k is in the reciprocal axes of the conventional cell. Valleys with a barrier of under 15 meV between them count as one.", "The highest power factor is sought among the dopings of 10¹⁷ to 10²¹ per cm³ that give the coefficient the carriers' own sign, and leave the Fermi level within 0.5 eV of the gap. At 300, 600 and 900 K it is still rising at one of those limits."]}, "run_times": {"this_property": ["r²SCAN+SOC single point with band energies, 4 runs (9 atoms, 72 k-points): from 6 s (bands at 12 k-points) to 18 s (bands at 69 k-points) on 16 vCPUs (AMD EPYC), summing to 44 s.", "r²SCAN+SOC single point with band energies, 2 runs (9 atoms, 72 k-points): 14 s (bands at 3 k-points) and 15 s (bands at 4 k-points) on 4 vCPUs (AMD EPYC).", "Gaussian-process model of a hybrid's correction to the bands, 3 runs: 1 to 2 s each on 4 vCPUs, summing to 5 s.", "HSE06+SOC single point with band energies, 2 runs (9 atoms, 36 k-points, light settings): 54 s (bands at 18 k-points) and 58 s (bands at 22 k-points) on 16 vCPUs (AMD EPYC).", "BoltzTraP2, band interpolation and Boltzmann transport (9 atoms, 19 bands, 109 irreducible k-points): 9 s on 4 vCPUs (Intel Xeon).", "BoltzTraP2, band interpolation and search for valleys (9 atoms, 19 bands, 109 irreducible k-points): 4 s on 4 vCPUs (Intel Xeon).", "Together these used 45 vCPU-minutes."]}}